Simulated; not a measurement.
{"material": "amorphous SiO₂/largely crystalline HfO₂ with an oxide layer of 75% Sn and 25% Sr", "family": "dipole layers between amorphous silica and largely crystalline hafnia", "design": {"dopant": "Sr", "codopant": "Sn", "share": 75}, "added_cations_1e14_per_cm2": {"Sn": 5.44, "Sr": 1.81}, "method": "Learned potentials made this structure. NEP89 quenched the two films, and PET-MAD relaxed them, and then, with every mass set to 25 u, melted the middle of the stack at 5000 K, held it at 3200 K for 4.5 ps, cooled it to 1400 K in 9 ps and then to 100 K, and relaxed it. r²SCAN at 500 eV (PAW, Γ point, dipole correction) then relaxed it for up to 12 steps, towards 0.12 eV/Å. Atoms tagged 0 stayed where the potentials put them, and those tagged 2 moved as one body. The undoped stacks' and crystalline oxides' values were calculated beforehand in the DFT code, with the same PAW files. A threshold shift is the vacuum step of a blank, which is the same stack with a layer of HfO₂, less this stack's.", "check_against_measurements": "This method missed its check: for six elements, differences between mean shifts were 0.32 V off, where 0.25 was allowed and predicting no change gives 0.44. That supports a large change's direction, and not its size. The other quantities are unchecked. No measured shift was compared for Sn. Measured with Sr alone, in other stacks: the most negative of five caps of unknown dose (Kirsch et al., Applied Physics Letters, 2008), whose shifts were 0.25 to 0.6 V in size (Sivasubramani et al., VLSI Symposium 2007).", "limits": "There is no silicon channel, gate metal or fixed charge, and the layer was put at the interface by hand. The potentials have no explicit long-range electrostatics. PET-MAD's energies favour large dipoles more than r²SCAN's do, so it probably exaggerates differences between layers. The slab's free faces can set its gap. The melt's height is fixed by an assumed volume for each oxide, which the added thickness mostly repeats.", "note": "This is one small glass. Its step scatters from glass to glass by 0.6 to 1.2 V, depending on the layer, so only the mean of many is a prediction. A state's shares are as the DFT code divides it among the atoms, and another division would give other shares.", "zero_of_the_shifts": "The blank only adds HfO₂ to HfO₂, which should shift nothing, yet its vacuum step lies 0.26 ± 0.05 V from that of the stack with no layer, for an unknown cause. So the zero of these shifts is unsure by about that much, and those from the blank were mostly more negative than the measured ones.", "threshold_shift_of_all_cells_V": {"mean": -0.288, "standard_error": 0.073, "cells": 123, "mean_from_the_stack_with_no_layer": -0.022}, "r2SCAN": {"vacuum_step_hafnia_less_silica_eV": -0.899, "slab_gap_eV": 2.995, "highest_filled_state_shares": {"Si": 0.0, "O": 0.95, "Hf": 0.05, "Sn": 0.0, "Sr": 0.0}, "lowest_empty_state_shares": {"Si": 0.02, "O": 0.6, "Hf": 0.05, "Sn": 0.32, "Sr": 0.01}, "threshold_shift_V": -0.706, "largest_force_left_eV_per_angstrom": 0.109, "dopants": {"Sn": {"effective_coordination_number": 5.04, "oxygen_bond_angstrom": 2.021, "share_of_its_oxygens_on_Si": 0.37, "share_of_its_oxygens_on_Hf": 0.56}, "Sr": {"effective_coordination_number": 6.36, "oxygen_bond_angstrom": 2.657, "share_of_its_oxygens_on_Si": 0.38, "share_of_its_oxygens_on_Hf": 0.62}}, "Si_O_Si_bridges": 42, "oxygens_on_one_Si": 12, "O_O_bonds": 0}, "structure_from_the_learned_potentials": {"cell_angstrom": [10.5, 10.5, 29.0], "elements": "Si Si O O Si O O Si O Si Si Si O O O O Si Si O O O O Si O O O O O Si O Si O O O O O Si O Si O Si O O O O O O O O O Si O Si Si Si Si O Si O O O O O Si Si O O O O O O Si O Hf O Hf O O O O O O O O O Hf O Hf Hf O O O O O O Hf Hf O Hf Hf O O O O O O Hf Hf O Hf Hf Hf O O Hf O Hf O O Hf O Hf O O Hf Hf O Hf O O O O O O Hf O O O O Hf O Hf O O O Sn O Sr O Sr O Sn O Sn Sn O O O O Sn O O O O Sn O", "tags": "0110000100011010001011010101101001010110101110000001011100011110110101012221211111212112122112121111211222211121222122222222121122211122112211111111111111111111111111", "positions_angstrom": [[4.136, 7.156, 6.239], [9.742, 9.471, 13.232], [7.924, 1.806, 10.744], [8.192, 3.64, 8.557], [0.783, 10.255, 5.891], [3.46, 0.611, 8.923], [5.888, 6.121, 8.458], [4.279, 6.954, 11.877], [10.328, 5.417, 7.836], [1.398, 2.364, 6.384], [1.23, 7.497, 5.81], [7.127, 5.738, 11.821], [9.441, 8.276, 12.139], [1.045, 3.868, 5.96], [3.149, 2.531, 10.301], [9.166, 0.664, 8.756], [3.33, 0.616, 7.316], [4.938, 7.411, 8.854], [5.907, 2.582, 9.486], [4.761, 0.127, 6.776], [6.364, 0.407, 12.395], [8.082, 7.345, 16.282], [5.347, 4.935, 7.436], [3.081, 10.477, 11.432], [4.253, 4.158, 8.345], [0.725, 9.971, 13.506], [7.31, 9.97, 6.992], [1.376, 6.453, 9.742], [8.678, 8.155, 10.696], [4.71, 5.647, 6.12], [7.398, 3.113, 9.937], [0.608, 2.029, 7.766], [0.932, 1.259, 5.256], [1.048, 0.73, 10.0], [3.703, 7.352, 7.798], [4.668, 4.331, 10.937], [5.804, 9.42, 7.06], [7.896, 9.583, 10.55], [9.084, 8.658, 16.316], [8.168, 1.87, 6.61], [10.455, 1.641, 9.218], [9.794, 10.191, 6.487], [1.504, 2.968, 12.479], [8.922, 0.243, 12.654], [1.496, 7.877, 12.001], [0.265, 6.257, 5.367], [1.03, 7.616, 7.44], [5.348, 8.243, 5.992], [2.071, 10.156, 6.909], [5.714, 8.797, 8.564], [7.937, 3.423, 6.984], [10.343, 2.924, 10.283], [8.584, 0.428, 7.234], [2.637, 0.92, 10.254], [4.489, 3.329, 9.698], [1.429, 6.428, 11.358], [6.418, 3.913, 6.807], [10.377, 4.962, 6.274], [2.784, 7.264, 5.382], [4.4, 7.436, 10.36], [7.894, 5.689, 13.238], [7.327, 4.39, 10.941], [9.367, 3.283, 12.772], [0.256, 6.779, 8.605], [7.742, 0.397, 11.542], [7.566, 6.993, 10.898], [2.973, 2.084, 6.686], [9.6, 7.66, 9.418], [0.846, 8.879, 5.04], [0.431, 5.201, 11.749], [8.918, 4.305, 6.029], [0.099, 3.566, 11.818], [3.448, 0.173, 23.896], [10.068, 7.171, 22.433], [5.934, 1.921, 22.132], [6.904, 5.13, 20.108], [5.932, 5.42, 22.14], [8.141, 8.301, 19.399], [5.112, 6.533, 15.546], [6.927, 4.472, 16.005], [2.233, 5.748, 19.567], [7.335, 0.563, 19.651], [0.683, 8.919, 22.14], [3.277, 7.774, 17.946], [0.68, 5.422, 22.146], [10.108, 8.858, 19.289], [9.976, 0.222, 20.196], [2.155, 1.922, 23.524], [6.426, 9.115, 19.742], [8.697, 3.67, 23.901], [8.657, 1.926, 21.937], [4.974, 7.401, 20.256], [3.962, 2.034, 12.938], [3.41, 1.928, 21.94], [1.613, 9.101, 19.441], [10.068, 3.671, 22.429], [4.936, 4.404, 15.455], [6.412, 5.843, 18.286], [8.275, 5.555, 17.099], [5.597, 1.893, 19.644], [5.933, 8.92, 22.137], [8.608, 5.435, 19.147], [4.086, 4.822, 17.308], [3.409, 8.919, 21.944], [3.446, 3.67, 23.899], [8.655, 5.42, 21.944], [2.154, 5.42, 23.529], [8.908, 1.869, 19.772], [9.135, 2.25, 17.685], [2.832, 7.698, 19.856], [2.154, 8.919, 23.528], [7.515, 1.129, 16.568], [8.697, 0.173, 23.891], [8.695, 7.171, 23.903], [7.403, 8.919, 23.525], [10.478, 7.114, 20.283], [10.071, 0.171, 22.424], [6.255, 3.67, 23.95], [3.405, 5.42, 21.943], [7.405, 1.922, 23.521], [3.445, 7.17, 23.897], [4.821, 0.171, 22.426], [6.258, 0.173, 23.95], [1.005, 3.669, 23.956], [0.212, 5.234, 19.473], [7.403, 5.419, 23.528], [4.94, 3.928, 20.224], [5.722, 1.478, 13.979], [1.008, 0.172, 23.951], [1.005, 7.173, 23.96], [6.255, 7.171, 23.953], [6.093, 0.074, 15.4], [4.95, 0.084, 20.304], [3.211, 4.253, 14.253], [4.817, 3.67, 22.425], [8.657, 8.917, 21.942], [3.775, 2.089, 18.738], [10.314, 8.39, 17.308], [0.683, 1.923, 22.137], [4.818, 7.169, 22.427], [7.289, 3.22, 19.925], [3.266, 3.979, 18.874], [1.108, 2.1, 15.676], [9.374, 4.348, 15.568], [2.953, 5.9, 11.905], [4.973, 6.956, 17.483], [3.181, 0.046, 14.515], [6.453, 8.129, 14.317], [8.412, 9.964, 16.966], [4.085, 0.154, 17.095], [10.061, 3.544, 20.34], [8.038, 3.882, 14.156], [4.381, 2.321, 15.596], [0.14, 3.371, 16.809], [3.355, 3.84, 12.297], [10.345, 5.321, 17.494], [5.623, 6.208, 12.367], [5.726, 8.823, 17.901], [6.084, 1.724, 17.712], [2.51, 9.396, 12.956], [1.368, 3.537, 18.388], [9.136, 8.941, 14.673], [6.004, 3.565, 13.756], [7.683, 1.97, 14.763], [2.65, 2.046, 14.503], [4.112, 8.15, 12.955]]}, "structure_after_r2SCAN": {"cell_angstrom": [10.5, 10.5, 29.0], "elements": "Si Si O O Si O O Si O Si Si Si O O O O Si Si O O O O Si O O O O O Si O Si O O O O O Si O Si O Si O O O O O O O O O Si O Si Si Si Si O Si O O O O O Si Si O O O O O O Si O Hf O Hf O O O O O O O O O Hf O Hf Hf O O O O O O Hf Hf O Hf Hf O O O O O O Hf Hf O Hf Hf Hf O O Hf O Hf O O Hf O Hf O O Hf Hf O Hf O O O O O O Hf O O O O Hf O Hf O O O Sn O Sr O Sr O Sn O Sn Sn O O O O Sn O O O O Sn O", "tags": "0110000100011010001011010101101001010110101110000001011100011110110101012221211111212112122112121111211222211121222122222222121122211122112211111111111111111111111111", "positions_angstrom": [[4.136, 7.156, 6.239], [9.786, 9.387, 13.082], [7.908, 1.732, 10.696], [8.192, 3.64, 8.557], [0.783, 10.255, 5.891], [3.46, 0.611, 8.923], [5.888, 6.121, 8.458], [4.281, 6.832, 11.853], [10.328, 5.417, 7.836], [1.398, 2.364, 6.384], [1.23, 7.497, 5.81], [7.142, 5.644, 11.795], [9.516, 8.226, 11.954], [1.045, 3.868, 5.96], [3.146, 2.479, 10.289], [9.166, 0.664, 8.756], [3.33, 0.616, 7.316], [4.938, 7.411, 8.854], [5.908, 2.528, 9.414], [4.761, 0.127, 6.776], [6.284, 0.305, 12.214], [8.255, 7.025, 16.077], [5.347, 4.935, 7.436], [3.076, 10.321, 11.354], [4.253, 4.158, 8.345], [0.741, 10.013, 13.276], [7.31, 9.97, 6.992], [1.334, 6.492, 9.785], [8.647, 8.089, 10.594], [4.71, 5.647, 6.12], [7.392, 3.048, 9.903], [0.608, 2.029, 7.766], [0.932, 1.259, 5.256], [1.04, 0.695, 9.99], [3.703, 7.352, 7.798], [4.701, 4.209, 10.957], [5.804, 9.42, 7.06], [7.858, 9.503, 10.433], [9.227, 8.351, 16.12], [8.168, 1.87, 6.61], [10.461, 1.616, 9.204], [9.794, 10.191, 6.487], [1.492, 2.873, 12.379], [8.83, 0.102, 12.592], [1.483, 7.7, 12.179], [0.265, 6.257, 5.367], [1.03, 7.616, 7.44], [5.348, 8.243, 5.992], [2.071, 10.156, 6.909], [5.714, 8.797, 8.564], [7.937, 3.423, 6.984], [10.327, 2.905, 10.223], [8.584, 0.428, 7.234], [2.627, 0.857, 10.256], [4.498, 3.276, 9.671], [1.421, 6.327, 11.395], [6.418, 3.913, 6.807], [10.377, 4.962, 6.274], [2.784, 7.264, 5.382], [4.396, 7.381, 10.355], [7.9, 5.544, 13.211], [7.326, 4.31, 10.91], [9.353, 3.142, 12.685], [0.256, 6.779, 8.605], [7.695, 0.295, 11.439], [7.572, 6.914, 10.887], [2.973, 2.084, 6.686], [9.533, 7.627, 9.296], [0.846, 8.879, 5.04], [0.4, 5.117, 11.728], [8.918, 4.305, 6.029], [0.093, 3.484, 11.768], [3.531, -0.328, 23.695], [10.151, 6.669, 22.231], [6.017, 1.42, 21.931], [7.026, 4.648, 19.949], [6.015, 4.919, 21.938], [8.27, 7.826, 19.151], [5.131, 6.246, 15.493], [6.99, 4.249, 15.867], [2.342, 5.32, 19.397], [7.415, 0.094, 19.491], [0.766, 8.418, 21.939], [3.354, 7.434, 17.822], [0.763, 4.92, 21.944], [10.234, 8.434, 19.082], [10.047, -0.243, 20.002], [2.238, 1.42, 23.323], [6.572, 8.673, 19.562], [8.779, 3.168, 23.7], [8.74, 1.425, 21.736], [5.049, 6.924, 20.029], [3.927, 1.838, 12.868], [3.493, 1.427, 21.739], [1.71, 8.731, 19.284], [10.15, 3.17, 22.228], [4.989, 4.178, 15.354], [6.556, 5.473, 18.162], [8.388, 5.265, 16.979], [5.662, 1.42, 19.48], [6.016, 8.419, 21.936], [8.73, 4.939, 19.005], [4.205, 4.464, 17.249], [3.491, 8.418, 21.742], [3.529, 3.169, 23.698], [8.737, 4.919, 21.743], [2.237, 4.918, 23.328], [8.991, 1.411, 19.582], [9.196, 1.857, 17.504], [2.874, 7.297, 19.721], [2.237, 8.418, 23.326], [7.583, 0.762, 16.382], [8.78, -0.328, 23.69], [8.778, 6.669, 23.701], [7.486, 8.418, 23.324], [10.619, 6.683, 20.083], [10.154, -0.33, 22.223], [6.338, 3.168, 23.749], [3.488, 4.919, 21.741], [7.488, 1.42, 23.32], [3.528, 6.669, 23.696], [4.904, -0.33, 22.225], [6.34, -0.329, 23.749], [1.088, 3.168, 23.755], [0.326, 4.782, 19.33], [7.486, 4.918, 23.326], [5.023, 3.452, 20.05], [5.728, 1.255, 13.879], [1.091, -0.33, 23.749], [1.088, 6.672, 23.759], [6.338, 6.67, 23.752], [6.156, -0.242, 15.202], [5.024, -0.409, 20.105], [3.222, 4.036, 14.221], [4.9, 3.169, 22.224], [8.74, 8.416, 21.741], [3.847, 1.648, 18.559], [10.484, 8.1, 17.081], [0.766, 1.421, 21.936], [4.901, 6.667, 22.225], [7.372, 2.742, 19.757], [3.352, 3.54, 18.747], [1.119, 1.797, 15.537], [9.407, 4.037, 15.469], [2.964, 5.764, 11.843], [5.043, 6.564, 17.465], [3.21, -0.178, 14.489], [6.492, 7.858, 14.316], [8.488, 9.604, 16.8], [4.123, -0.301, 16.983], [10.17, 3.05, 20.15], [8.023, 3.683, 14.062], [4.455, 2.07, 15.513], [0.165, 3.046, 16.678], [3.346, 3.673, 12.262], [10.474, 5.011, 17.355], [5.637, 6.105, 12.336], [5.855, 8.419, 17.73], [6.173, 1.279, 17.562], [2.526, 9.269, 12.911], [1.446, 3.137, 18.216], [9.298, 8.722, 14.506], [5.997, 3.365, 13.627], [7.65, 1.753, 14.639], [2.716, 1.825, 14.482], [4.113, 8.01, 12.943]]}, "run_times": ["melt and quench of 2 cells with the learned potential PET-MAD, 64 runs (166 atoms): 2,169 to 5,450 s each on 4 vCPUs (AMD EPYC, Intel Xeon).", "r²SCAN relaxation, 127 runs (166 atoms): 110 to 1,096 s each on 16 vCPUs (AMD EPYC, Intel Xeon).", "HSE06 single point, 4 runs (166 atoms): 696 to 1,161 s each on 16 vCPUs (Intel Xeon)."]}